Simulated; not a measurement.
{"formula": "BaMg2Au2Sn2", "space_group": "R-3m", "property": "plasma frequency and Fermi velocity", "method": {"name": "r²SCAN", "program": "The DFT code and BoltzTraP2 26.3.1", "known_error": "In our tests on 28 metals, its plasma frequencies missed the measured ones by 13% in the median and were mostly too high, most of all in the magnets Fe and FeSn, at 1.7 and 2.6 times the measured."}, "notes": ["BoltzTraP2 interpolated the bands from 144 irreducible k-points. The sums over the Fermi surface are at 300 K, without spin–orbit coupling. The plasma frequency is Drude's, unscreened. All electrons are taken to have one mean free path λ, which isn't calculated. Correlations that make electrons heavier are left out."], "values": {"plasma_frequency_eV": 4.07, "rms_fermi_velocity_1e5_m_per_s": 7.76, "resistivity_times_mean_free_path_1e-16_ohm_m2": 23.8, "lowest_plasma_frequency_eV": 3.12, "highest_plasma_frequency_eV": 4.47, "resistivity_times_mean_free_path_along_best_axis_1e-16_ohm_m2": 19.9, "resistivity_times_mean_free_path_along_worst_axis_1e-16_ohm_m2": 38.9}, "structure": {"cell": {"a": 4.681, "c": 27.774}, "sites": [["Ba", "3a", 0, 0, 0], ["Mg", "6c", 0, 0, 0.1386], ["Au", "6c", 0, 0, 0.4419], ["Sn", "6c", 0, 0, 0.2497]], "relaxed_in": "r²SCAN", "starting_structure": "a calculated one from the Alexandria database"}, "ground_state": {"method": "r²SCAN", "program": "dft", "energy_above_hull_meV_per_atom": 52, "magnetic_order": "none"}, "notes_on_the_results": {"notes": ["The plasma frequency is 4.47 eV in the ab plane and 3.12 along c, with a root mean square of 4.07. On their own k-mesh, these sums have 0.26 states per eV and atom at the Fermi level.", "The resistivity times λ is 19.9 × 10⁻¹⁶ Ω m² in the ab plane and 38.9 along c, with a harmonic mean of 23.8."]}, "run_times": {"this_property": ["r²SCAN single point with band energies (7 atoms, 338 k-points, bands at 50 k-points): 13 s on 4 vCPUs (AMD EPYC).", "r²SCAN single point with band energies, 2 runs (7 atoms, 338 k-points): 10 s (bands at 144 k-points) and 15 s (bands at 320 k-points) on 16 vCPUs (AMD EPYC).", "BoltzTraP2, band interpolation and Boltzmann transport, 2 runs (7 atoms, 5 bands): 7 s (50 irreducible k-points) and 11 s (144 irreducible k-points) on 4 vCPUs (AMD EPYC).", "Together these used 8.7 vCPU-minutes."]}}